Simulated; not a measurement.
{"formula": "NiZr2Se4", "space_group": "C2/m", "property": "magnetic ground state among collinear orders", "method": {"name": "r²SCAN", "program": "dft", "known_error": "On metals of V to Ni other than oxides and halides in our tests, it told rightly whether a magnet has a net moment or is an antiferromagnet in 82 of 96, made strong magnets' net moments 14% too large on average, and gave moments to 13 of 22 that have no magnetic order. Its competing phases and elements may have used any of our builds. Put on one zero, their energies agreed within 0.13 meV per atom in nine of ten, but about one magnetic run in fifty ended in another state."}, "notes": ["The moments are spins alone, and a site's is that within a sphere whose radius is about 0.4 of its atom's shortest bond.", "A label such as Se2 counts that element's sites, in the structure's order.", "Plain r²SCAN's moments in the antiferromagnetic metals that we tested were about right where the measured ones are large, but 1 to 2 μB too high where those are about 2 μB or less. Plain r²SCAN also gives moments, small or large, to many metals that have no magnetic order.", "Without a U, r²SCAN can turn an insulating sulfide or selenide with moments into a metal, as r²SCAN did GaV₄S₈ in our tests, though most such metals had no gap in HSE06 either."], "caution": "Some of these results are doubtful; see the notes after them.", "structure": {"cell": {"a": 13.798, "b": 3.725, "c": 6.448, "beta": 117.74}, "sites": [["Ni", "2a", 0, 0, 0], ["Zr", "4i", 0.2545, 0, 0.2494], ["Se", "4i", 0.1144, 0, 0.7871], ["Se", "4i", 0.3838, 0, 0.7197]], "relaxed_in": "r²SCAN", "starting_structure": "a calculated one from the Materials Project"}, "values": {"magnetic_order": "antiferromagnetic", "kind_of_order_is_decided_in_this_method": true, "net_moment_μB_per_formula_unit": 0.0, "site_moments_μB": {"Ni": [0.8, -0.8], "Zr": [0.06, -0.06], "Se2": [0.05, -0.05]}, "list_of_orders": [{"order": "the ground state's order (spins opposed in none of the Ni–Ni pairs at 3.73 Å, all at 6.46 Å and half at 7.14 Å)", "energy_meV_per_magnetic_atom": -15.5}, {"order": "spins opposed in half of the Ni–Ni pairs at 3.73 Å, half at 6.46 Å and half at 7.14 Å", "energy_meV_per_magnetic_atom": -3.3}, {"order": "parallel spins", "energy_meV_per_magnetic_atom": 0}, {"order": "spins opposed in half of the Ni–Ni pairs at 3.73 Å, half at 6.46 Å and 1/4 at 7.14 Å", "energy_meV_per_magnetic_atom": 2.0}, {"order": "spins opposed in all of the Ni–Ni pairs at 3.73 Å, all at 6.46 Å and half at 7.14 Å", "energy_meV_per_magnetic_atom": 15.9}]}, "ground_state": {"method": "r²SCAN", "program": "dft", "energy_above_hull_meV_per_atom": 99}, "notes_on_the_results": {"notes": ["By their coarse meshes of k-points, the list's energies can be several meV off.", "Another structure of this formula, one built by analogy with a form of NiZr₂S₄, in space group Cm, lies 72 meV per atom below the crystal.", "Spins are parallel out to 3.73 Å, and opposed in all of the Ni–Ni pairs at 6.45 Å and in half at 7.15 Å.", "This is the lowest state found from 11 collinear starts. The list's distances and energies, per Ni, are from rougher runs with fewer k-points, on the structure relaxed from parallel spins. With the two compared states relaxed and with the full k-points, this state lies 18.0 meV per Ni below parallel spins. The list leaves out further states, from +7.6 up."]}}